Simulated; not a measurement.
{"formula": "Fr2NaDyI6", "space_group": "Fm-3m", "property": "refractive index and optical absorption", "method": {"name": "r²SCAN+rVV10 by independent particles, moved to HSE06's gap, without excitons, local fields, phonons or spin–orbit coupling", "program": "our DFT code", "known_error": "We have no test with 4f electrons held in the core, and in our tests on 54 other crystals with direct gaps over 1.2 eV, it missed the refractive index measured below the gap by 3% on average."}, "notes": ["If p, d or f levels of I form a band edge, spin–orbit coupling mixes them, which can brighten a weak or forbidden transition, though not one that parity forbids. The 4f electrons of Dy are held in the core, so every transition from or to them is missing, and the real crystal can absorb light below these onsets.", "The onsets rest on HSE06's gap, which is too narrow in such halides, and leave out excitons, which lower a real edge and so take back part of that error. In our tests on five, that gap lay from 1.5 eV under the measured edge of absorption to 0.3 above it.", "The remaining notes are on the crystal's structure and ground state.", "Nearly all the compounds of Fr from which the hull is built are copies of like elements' compounds, so a missing competing phase is likelier than usual.", "Dy is calculated as trivalent, with its 4f electrons held in the core, so their moment and levels are left out. Its PAW file is pslibrary's, regenerated with an added f projector that was set by agreement with VASP.", "The gap in r²SCAN+rVV10 is usually too narrow, but the 4f levels that are left out, above all Pr's and Tb's, can really lie inside a wide gap, and make the real one narrower still.", "With spin–orbit coupling a gap in r²SCAN+rVV10 is usually too narrow, so it needn't be nearer the real one than the gap without.", "The ground state's values with spin–orbit coupling are our DFT code's without it, plus the changes that VASP finds in r²SCAN, since our DFT code can't add it with our PAW files that hold 4f electrons in the core."], "caution": "Some of these results are doubtful; see the notes after them.", "structure": {"cell": {"a": 12.125}, "sites": [["Fr", "8c", 0.25, 0.25, 0.25], ["Na", "4a", 0, 0, 0], ["Dy", "4b", 0.5, 0.5, 0.5], ["I", "24e", 0.2534, 0, 0]], "relaxed_in": "r²SCAN+rVV10", "starting_structure": "a guess, made by putting other elements into another crystal's structure, with its cell estimated from like compounds, by learned potentials and a fit to DFT's volumes"}, "values": {"refractive_index_at_long_wavelengths": 1.92, "electronic_permittivity": 3.67, "refractive_index_at_589_nm": 1.98, "abbe_number": 21, "onset_of_direct_absorption_at_1_per_μm_eV": 4.4, "onset_above_band_gap_eV": 0.18, "onset_of_direct_absorption_at_10_per_μm_eV": 4.57, "direct_absorption_at_589_nm_per_μm": 0, "efficiency_of_an_ideal_solar_cell_0.5_μm_thick_by_direct_absorption_percent": 0.0}, "ground_state": {"method": "r²SCAN+rVV10", "program": "our DFT code", "energy_above_hull_meV_per_atom": 3, "magnetic_order_without_4f_moments": "none"}, "notes_on_the_results": {"notes": ["Every transition is moved up by 0.59 eV, which makes the least direct gap 4.22 eV, as in HSE06. That is also its band gap.", "The transition across r²SCAN+rVV10's least direct gap, at Γ, is forbidden or nearly so: its Kane energy 2|p|²/m is under 0.01 eV. The first transition at that point whose mean Kane energy is 1 eV or more lies 0.25 eV higher.", "Up to 11 eV, the mean ε₂, smoothed by 0.1 eV, has peaks of 4.7 at 4.9 eV, 6.9 at 7.3 eV and 3.9 at 9.9 eV.", "Spin–orbit coupling, which is left out, narrows the least direct gap by an estimated 0.25 eV, and may move the onsets by as much.", "The remaining notes are on the crystal's structure and ground state.", "The ground state's band edges weren't searched for again with spin–orbit coupling, so its gap with that may be too wide."]}, "run_times": {"this_property": ["Our DFT code, HSE06 single point with band energies (10 atoms, 16 k-points, bands at 2 k-points): 49 s on 32 vCPUs (Intel Xeon).", "Our DFT code, r²SCAN+rVV10 single point with independent-particle optics, 2 runs (10 atoms, 4×4×4 k-mesh): 61 s (1 k-point for the optics, 38 empty bands) and 8.8 min (79 empty bands, k·p interpolation between the k-points) on 4 vCPUs (Intel Xeon).", "Together these used 65 vCPU-minutes."]}}